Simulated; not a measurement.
{"material": "amorphous Sb₃₂Si₃₂Te₃₆", "family": "selector and phase-change alloys", "design": {"base": "Te", "second": "Sb", "second_percent": 32, "third": "Si", "third_percent": 32, "fourth": null, "fourth_percent": 0}, "nominal_atomic_percent": {"Sb": 32.0, "Si": 32.0, "Te": 36.0}, "method": "One cell of this glass, which learned potentials quenched from the melt and DFT then relaxed. One cell's values scatter about the glass's. The melts were cooled under a load, which was chosen to bring six trial glasses near their measured densities. So fast a quench leaves more disorder than a real glass has, and the composition may really crystallise or unmix. VASP then calculated the cells in r²SCAN+rVV10 at one k-point, without spin. A cell counts as relaxed if no force is over 0.15 eV/Å. A learned potential proposes how the ions follow a strain or a field, and directions in which it slides are pinned. That can leave one cell's modulus a fifth too high. The moduli are Voigt's averages, an upper bound. Neighbours are counted within 0.4 Å of the sum of their covalent radii but not across four-membered rings, and their means are over the atoms. The mean bond length averages each kind of bond's median. The formation energy is from the elements' crystals and molecules, whose runs had their own cutoff and k-meshes, with no correction. The electrons' responses are plain r²SCAN's. The spectrum is of independent electrons on a finer mesh, with the empty bands raised by HSE06's shift. Tauc's line is fitted where α is 100,000 to 400,000 per cm. The index is at 1550 nm, from that spectrum alone. The index leaves out the defects' absorption, below the Tauc gap or under 0.25 eV in r²SCAN. A nearly gapless cell's index can be a fifth from the others'.", "check_against_measurements": {"summary": "Against measurements on chalcogenide films and glasses, this method's mean error, and its root-mean-square error in a change, were: density 3% low and 4% (32 cases, and 1 with no value); Young's modulus 14% low and 20% (32 cases); index 7% high and 11% (18 cases); dielectric constant κ 4% high and 24% (8 cases, and 2 with no value); Tauc gap 22% low and 29% (27 cases). Over amorphous materials of all sorts, they were 1% high and 2% for 50 bond lengths, and 1% high and 13% for 53 coordination numbers. Between like materials the Tauc gap did no better than predicting no change. There were too few cases to judge dielectric constant κ. No formation energy or thermal conductivity was compared.", "properties": {"density": {"bar": "met", "least_change_taken_as_resolved": "10%"}, "Young's modulus": {"bar": "missed, with an error in a change of 20%, against a bar of 13% and 44% for predicting no change", "least_change_taken_as_resolved": "22%"}, "refractive index": {"bar": "missed, with an error in a change of 11%, against a bar of 3.5% and 22% for predicting no change", "least_change_taken_as_resolved": "13%"}, "mean bond length": {"bar": "missed, with an error in a change of 2.7% among films, against a bar of 2% and 22% for predicting no change", "least_change_taken_as_resolved": "4%"}, "mean coordination number": {"bar": "missed, with an error in a change of 13% (15% among films), against a bar of 10% and 69% for predicting no change", "least_change_taken_as_resolved": "17%"}}, "failed": {"Tauc gap, between like materials": "an error in a change of 29%, against a bar of 9% and 24% for predicting no change"}}, "atoms_in_the_cell": {"Sb": 32, "Si": 32, "Te": 36}, "density_g_per_cm3": 4.937, "youngs_modulus_gpa": 28.091, "mean_coordination": 3.0, "mean_bond_length_angstrom": 2.64, "formation_energy_ev_per_atom": 0.091, "bulk_modulus_gpa": 22.642, "shear_modulus_gpa": 10.861, "failures": [], "structure_from_the_learned_potential": {"cubic_cell_side_angstrom": 14.592, "positions_angstrom": {"Sb": [[12.338, 1.657, 0.113], [8.933, 11.542, 1.366], [14.471, 14.335, 0.546], [12.659, 11.167, 4.132], [4.648, 3.443, 10.99], [3.107, 13.754, 3.573], [0.716, 9.303, 14.008], [3.66, 1.85, 2.688], [13.26, 8.351, 6.952], [7.851, 10.163, 5.279], [11.647, 10.414, 1.594], [2.435, 0.189, 9.828], [12.133, 8.805, 9.619], [13.548, 13.791, 3.21], [14.339, 3.229, 1.645], [0.836, 12.907, 11.327], [12.455, 7.07, 1.581], [6.548, 8.499, 14.145], [7.416, 12.882, 4.348], [13.268, 5.464, 7.399], [7.953, 1.867, 4.063], [10.325, 11.869, 10.915], [1.621, 5.011, 14.547], [13.069, 12.028, 14.143], [13.116, 0.384, 10.529], [0.144, 5.561, 4.919], [10.198, 13.429, 6.999], [6.641, 1.868, 8.132], [3.229, 13.041, 13.307], [1.068, 2.881, 4.254], [0.02, 2.084, 8.711], [4.871, 10.035, 5.635]], "Si": [[2.055, 13.82, 7.412], [8.2, 3.671, 12.778], [5.541, 6.11, 8.037], [4.71, 2.005, 6.377], [13.049, 4.984, 3.018], [0.204, 8.214, 1.782], [7.568, 9.704, 2.754], [6.171, 4.839, 12.543], [5.094, 7.555, 9.969], [10.441, 1.405, 6.687], [14.516, 0.162, 6.99], [4.223, 11.287, 10.255], [6.598, 7.099, 11.81], [2.973, 7.355, 11.024], [5.301, 12.514, 2.834], [6.289, 4.23, 9.125], [6.785, 0.974, 0.939], [11.654, 1.84, 4.763], [1.946, 11.098, 9.738], [3.867, 14.418, 6.022], [5.477, 2.694, 4.287], [4.072, 5.68, 6.272], [9.048, 4.952, 7.158], [8.541, 10.094, 13.77], [11.059, 5.513, 6.058], [10.346, 6.721, 12.143], [8.498, 4.962, 9.442], [13.892, 1.137, 4.967], [4.776, 2.022, 0.361], [8.487, 2.717, 6.517], [11.224, 4.091, 4.17], [8.627, 7.001, 10.625]], "Te": [[5.338, 4.554, 0.378], [13.702, 2.461, 12.335], [1.894, 11.575, 0.814], [4.953, 9.997, 2.556], [5.032, 13.671, 10.237], [2.244, 4.96, 10.686], [5.917, 13.084, 6.758], [7.933, 1.217, 13.222], [1.056, 8.73, 10.066], [5.174, 5.173, 4.05], [3.014, 7.489, 13.61], [9.065, 4.122, 2.833], [9.842, 5.152, 14.085], [7.74, 11.536, 11.884], [12.24, 6.15, 10.543], [5.918, 13.132, 0.443], [12.923, 12.868, 7.665], [2.795, 1.482, 13.518], [4.371, 10.364, 12.536], [2.864, 7.806, 5.815], [11.796, 2.575, 8.458], [9.37, 8.96, 9.15], [13.754, 6.216, 13.788], [10.953, 13.602, 13.178], [5.634, 9.789, 8.781], [9.082, 13.954, 9.494], [2.087, 6.561, 2.297], [0.477, 9.761, 3.796], [1.744, 11.319, 7.231], [7.498, 6.907, 6.595], [10.869, 0.122, 3.032], [8.066, 7.459, 1.81], [9.581, 3.135, 10.755], [10.81, 9.035, 13.146], [2.832, 3.568, 7.08], [11.06, 7.928, 5.185]]}}, "structure_relaxed_by_dft": {"cubic_cell_side_angstrom": 14.671, "positions_angstrom": {"Sb": [[12.273, 1.677, 0.183], [9.001, 11.557, 1.326], [14.461, 14.456, 0.565], [12.798, 11.281, 4.128], [4.675, 3.464, 11.092], [3.201, 13.918, 3.524], [0.731, 9.317, 14.074], [3.59, 1.966, 2.563], [13.261, 8.396, 7.077], [7.765, 10.041, 5.276], [11.749, 10.543, 1.595], [2.563, 0.327, 9.788], [12.23, 8.793, 9.821], [13.633, 13.954, 3.307], [14.311, 3.287, 1.691], [0.967, 13.087, 11.232], [12.518, 7.146, 1.593], [6.599, 8.519, 14.158], [7.474, 12.84, 4.477], [13.309, 5.482, 7.406], [7.793, 1.784, 3.99], [10.456, 12.039, 11.101], [1.555, 4.976, 14.664], [13.079, 12.178, 14.168], [12.934, 0.677, 10.448], [0.083, 5.595, 4.921], [10.272, 13.56, 7.019], [6.586, 1.842, 8.148], [3.258, 13.093, 13.182], [1.009, 2.918, 4.296], [0.317, 2.076, 9.055], [4.804, 10.075, 5.557]], "Si": [[2.039, 13.998, 7.418], [8.244, 3.682, 12.78], [5.562, 6.119, 8.201], [4.671, 2.048, 6.363], [13.023, 5.04, 3.059], [0.217, 8.253, 1.806], [7.608, 9.698, 2.697], [6.219, 4.87, 12.63], [5.157, 7.61, 10.087], [10.353, 1.475, 6.732], [14.574, 0.353, 7.15], [4.425, 11.344, 10.296], [6.704, 7.096, 11.869], [3.032, 7.433, 11.104], [5.409, 12.701, 2.832], [6.329, 4.196, 9.199], [6.981, 1.066, 0.911], [11.632, 1.867, 4.836], [2.138, 11.21, 9.798], [3.855, 14.535, 5.995], [5.383, 2.75, 4.256], [4.134, 5.732, 6.382], [9.034, 4.864, 7.192], [8.689, 10.039, 13.827], [11.044, 5.487, 6.112], [10.426, 6.636, 12.235], [8.537, 4.933, 9.482], [13.872, 1.258, 5.126], [4.932, 2.03, 0.347], [8.365, 2.686, 6.453], [11.211, 4.099, 4.197], [8.727, 6.957, 10.688]], "Te": [[5.338, 4.614, 0.367], [13.622, 2.501, 12.476], [1.851, 11.612, 0.699], [5.002, 10.175, 2.441], [5.384, 13.596, 10.49], [2.3, 5.05, 10.644], [5.876, 13.183, 6.844], [7.938, 1.234, 13.183], [1.231, 8.806, 9.962], [5.349, 5.251, 4.202], [2.999, 7.5, 13.704], [9.131, 3.944, 2.736], [9.934, 5.039, 14.166], [7.865, 11.531, 11.979], [12.267, 6.064, 10.557], [6.05, 13.34, 0.464], [13.037, 13.018, 7.592], [2.973, 1.427, 13.519], [4.493, 10.355, 12.57], [2.886, 7.848, 5.819], [11.841, 2.616, 8.401], [9.474, 8.961, 9.275], [13.774, 6.208, 13.903], [10.884, 13.771, 13.399], [5.703, 9.758, 8.773], [9.211, 14.037, 9.567], [2.089, 6.558, 2.304], [0.49, 9.755, 3.862], [1.753, 11.484, 7.309], [7.548, 6.911, 6.791], [10.921, 0.036, 3.156], [7.929, 7.379, 1.823], [9.665, 3.121, 10.774], [10.961, 8.907, 13.312], [2.802, 3.628, 7.079], [11.028, 7.948, 5.369]]}}, "run_times": ["melt and quench on a learned NEP in LAMMPS, and an anneal on PET-MAD-S 1.6, 6 runs (100 atoms): 1,237 to 1,285 s each on 4 vCPUs (AMD EPYC).", "r²SCAN+rVV10 relaxation in VASP, 6 runs (100 atoms): 309 to 907 s each on 16 vCPUs (AMD EPYC, Intel Xeon).", "r²SCAN response to a field in VASP, with no result, 3 runs: 92 to 5,243 s each on 16 vCPUs (AMD EPYC, Intel Xeon).", "r²SCAN+rVV10 elastic constants in VASP, 6 runs (100 atoms): 659 to 1,701 s each on 16 vCPUs (AMD EPYC, Intel Xeon).", "HSE06 levels in VASP, 4 runs (100 atoms): 146 to 240 s each on 16 vCPUs (AMD EPYC).", "r²SCAN optical spectrum in VASP, 4 runs (100 atoms): 444 to 999 s each on 16 vCPUs (AMD EPYC, Intel Xeon).", "r²SCAN response to a field in VASP (100 atoms): 1,749 s on 16 vCPUs (Intel Xeon).", "r²SCAN+rVV10 force constants in VASP (100 atoms): 780 s on 16 vCPUs (AMD EPYC)."]}